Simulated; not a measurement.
{"formula": "Li6V5O12", "space_group": "P1", "property": "band gap", "method": {"name": "HSE06, without phonons or spin–orbit coupling", "program": "dft", "known_error": "In our tests on seven magnetic oxides of Ti or V, HSE06's gap was 0.9 to 2.2 eV wider than the measured one."}, "notes": ["The least direct gap is taken within one spin.", "HSE06 can hold up moments and open a false gap in a compound that is really a metal, as many with one d electron or a mixed valence are.", "Coordinates of k are in the reciprocal axes of the conventional cell.", "The remaining notes are on the crystal's structure and ground state.", "r²SCAN+U can choose the wrong magnetic order, or give one to a crystal that really has none."], "caution": "The crystal's structure or ground state is in some doubt; see the notes after the results.", "values": {"band_gap_eV": 1.27, "gap_type": "indirect", "valence_top_at": "zone-boundary point k = (0, 0, 0.5)", "conduction_bottom_at": "zone-boundary point k = (−0.5, 0.5, 0.5)", "least_direct_gap_eV": 1.48, "least_direct_gap_at": "zone-boundary point k = (0, 0, 0.5)", "sizes_of_the_largest_moments_within_atomic_spheres_μB": {"V": 1.46}}, "structure": {"cell": {"a": 4.95, "b": 4.971, "c": 9.371, "alpha": 93.38, "beta": 93.63, "gamma": 115.97}, "sites": [["Li", "1a", 0, 0, 0], ["Li", "1a", 0.0607, 0.398, 0.2422], ["Li", "1a", 0.257, 0.2308, 0.7549], ["Li", "1a", 0.5682, 0.9129, 0.7432], ["Li", "1a", 0.6617, 0.2983, 0.9918], ["Li", "1a", 0.7766, 0.739, 0.2461], ["V", "1a", 0.3524, 0.6566, 0.993], ["V", "1a", 0.4197, 0.0835, 0.2395], ["V", "1a", 0.5021, 0.5115, 0.5024], ["V", "1a", 0.8591, 0.154, 0.4974], ["V", "1a", 0.9295, 0.5915, 0.7531], ["O", "1a", 0.108, 0.728, 0.1347], ["O", "1a", 0.1457, 0.1533, 0.3792], ["O", "1a", 0.1974, 0.4985, 0.621], ["O", "1a", 0.2766, 0.9192, 0.8704], ["O", "1a", 0.384, 0.3528, 0.1294], ["O", "1a", 0.5168, 0.8321, 0.384], ["O", "1a", 0.6093, 0.2504, 0.6287], ["O", "1a", 0.6258, 0.6228, 0.8844], ["O", "1a", 0.6789, 0.007, 0.1205], ["O", "1a", 0.7523, 0.4056, 0.3695], ["O", "1a", 0.8587, 0.8584, 0.6232], ["O", "1a", 0.9993, 0.3365, 0.8848]], "relaxed_in": "r²SCAN+U (U = 1 eV on V)", "starting_structure": "a calculated one from the Materials Project"}, "ground_state": {"method": "r²SCAN+U", "program": "dft", "energy_above_hull_meV_per_atom": 48, "band_gap_eV": 0.26, "magnetic_order": "ferromagnetic", "kind_of_order_is_decided_in_this_method": false}, "notes_on_the_results": {"notes": ["Both edges belong to the majority spin.", "The remaining notes are on the crystal's structure and ground state.", "The magnetic order is undecided, since the lowest states are too close to rank with confidence.", "The gap depends on the order: in r²SCAN+U and on the same k-points, another state, with a net moment of 3.0 μB per formula unit, has a gap that is 0.16 eV wider."]}, "run_times": {"this_property": ["HSE06 single point with band energies, 2 runs (23 atoms, 32 k-points, spin-polarised): 1.8 min (bands at 10 k-points) and 4.2 min (bands at 7 k-points) on 16 vCPUs."]}}